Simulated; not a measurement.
{"film": "amorphous Ga₂O₃", "defect": "an oxygen vacancy", "method": "Plane-wave PAW DFT in VASP 6.6.1, with the potentials In_d, Ga_d_GW, Zn, O and H, at 450 eV, in a periodic amorphous cell of about 72 metal atoms, made self-consistent at the one k-point (¼, ¼, ¼). Each run begins with a rough one in PBEsol, which in a charged cell gives a BRMIX warning, as it starts from neutral atoms. Every run is a single point at a structure that r²SCAN relaxed in our DFT code, in a cell that a learned potential had quenched. A defect's structure is a minimum from a search about one site. It needn't be the lowest there, nor its charge the stable one. The cell has one defect for about 100 O, and a uniform background cancels any charge. Its O are matched to the perfect film's by the least movement, which also names any vacant site, and a distance from the defect is from the nearest of that site and its H. r²SCAN and LAK are meta-GGAs, and HSE06 is a screened hybrid. A hyperfine coupling, as ESR or ENDOR sees it, is between the cell's one unpaired electron and a nucleus, with the atoms at rest, scalar relativity and no spin–orbit coupling. It has an isotropic (Fermi contact) part and a dipolar one, and its principal values include both. The core's polarisation is included for O, and left out for the metals. The nuclear g-factors are 5.586 for ¹H, −0.758 for ¹⁷O, 1.231 for ¹¹⁵In, 1.344 for ⁶⁹Ga and 0.350 for ⁶⁷Zn, from PySCF's table. An atom's spin is that within its own sphere, so the atoms' spins add up to less than one, and H's small sphere holds only about 37% of a neutral H atom's. The spread is the share of the atoms over which the spin lies, by the participation ratio of their spins' sizes. The pattern's standard deviation is that in field of all the ESR lines together, resolved splittings included, from the couplings of all the cell's In, Ga and H, taken as those isotopes, over all directions, at a g of 2 and in a much greater field. It isn't one line's width, and where one nucleus gives most of it, ESR may see separate lines. In, Ga and Zn count as bonded to O within 2.65, 2.35 and 2.5 Å, and to H within 2.45, 2.2 and 2.25, and H to O within 1.3.", "film's_making": "The film is modelled by 8 cubic, periodic and stoichiometric cells of 180 atoms, with no surface and no hydrogen of their own. A learned potential cooled each from a melt, at 10 K/ps from 1,900 to 700 K, at no pressure. r²SCAN relaxed the cells to zero pressure, though a cube keeps a shear stress of about 1 GPa, and aged them: it put a vacancy (neutral, and +2) or a proton at each O, or a hydride beside each metal atom, relaxed, undid that and relaxed again, and kept any form that was over 0.04 eV lower with no O–O or metal–metal bond. A wider search can still find lower ones. A sputtered or ALD film isn't made so, and its structure may differ.", "known_errors": "Such a form is almost never the stable one, and many sites have none. Of about 2,100, 99% lay over the mean of the two neighbouring charges in HSE06, and a neutral H atom by 1.7 to 3.2 eV. In eight small radicals in r²SCAN, each element's largest principal values were on average within 3% of those of PySCF with all electrons. In another, whose spin lies in a p orbital of O, r²SCAN's isotropic part there was 50% too large, and HSE06's 4%. At a Zn with spin in its d shell, the core's term that is left out can exceed the isotropic coupling. In six defects' cells in r²SCAN, four k-points moved the largest isotropic coupling by at most 3%, though in three the gap closed, so a larger cell, which wasn't tried, might not hold the electron so. LAK's and HSE06's values are at r²SCAN's structure, and would differ at their own. No second code has repeated a film.", "lab_check": "Against the largest principal values at ten nuclei, of interstitial Zn in ZnSe, H in CaF₂, muonium in MgO and the radicals ZnH, GaO and InO, HSE06's median miss was 5%, with eight within 30%, which passes our bars of 15% and three quarters. r²SCAN's was 5%, and LAK's 6%. But the only Ga and In among them, in GaO and InO, were 46 and 68% too small in HSE06, 30 and 44% in r²SCAN, and 10 and 12% in LAK. We found no measured coupling of a vacancy, or in a film.", "series": "Hyperfine couplings: oxygen vacancies in amorphous Ga₂O₃", "cell": {"name": "cell 3, site 104", "atoms_with_no_defect": "Ga72 O108", "side_Å": 12.74, "film's_density_g/cm³": 5.26}, "charge": "+1", "metals_about_the_vacant_site_in_the_perfect_film": "Ga3", "atoms_within_4_Å_of_the_defect_or_described_below,_by_their_numbers_in_this_cell,_xyz_in_Å": "the vacant site: 0.00 0.00 0.00; Ga 22: -0.43 -1.01 -1.30; Ga 7: 1.52 -0.61 0.89; Ga 6: -0.93 1.37 1.16; O 171: 0.52 0.38 2.13; O 85: 1.27 -1.77 -0.60; O 80: 0.59 2.49 0.49; O 175: -2.03 -0.26 1.77; O 118: -2.14 1.79 -0.24; O 158: 0.10 1.38 -2.48; O 90: -2.04 -0.26 -2.02; O 116: 3.03 0.31 0.31; Ga 39: 0.53 2.78 -1.37; O 166: -1.31 -2.71 -1.30; O 87: 0.45 -1.11 -3.06; Ga 24: -1.40 -1.80 2.57; O 73: -0.62 -3.11 1.53; Ga 17: -3.40 0.43 -0.87; O 176: 2.29 -2.05 1.79; Ga 61: 3.33 1.06 -1.36; Ga 16: 2.03 -2.10 -2.51; O 104: 2.82 -0.22 -2.62; Ga 27: -1.54 0.92 -3.43; O 178: -1.95 2.62 2.17; O 130: -3.64 -1.53 -0.47; Ga 42: 1.27 1.41 3.51", "electrons": "one more than O²⁻, OH⁻, H⁻ and H₂ need", "spin's_spread": {"r²SCAN": 0.04, "LAK": 0.039, "HSE06": 0.036}, "atom_with_the_most_spin_in_its_sphere": {"r²SCAN": "Ga 22", "LAK": "Ga 22", "HSE06": "Ga 22"}, "nuclei,_which_are_any_H_and_the_atoms_with_the_most_spin_or_contact_density": [{"nucleus": "⁶⁹Ga of atom 22", "neighbours": "O at 1.92, 1.92, 1.97 and 1.99 Å; nearest metal Ga at 2.95 Å", "from_the_defect_Å": 1.7, "in_the_perfect_film": "O at 1.81, 1.86, 1.92, 1.94 and 2.10 Å; nearest metal Ga at 2.92 Å", "moved_from_there_Å": 0.17, "spin_in_s,_p_and_d": {"r²SCAN": "0.101 0.075 0.010", "LAK": "0.102 0.075 0.010", "HSE06": "0.105 0.077 0.012"}, "isotropic_coupling_MHz": {"r²SCAN": 1997, "LAK": 2035, "HSE06": 2041}, "principal_values_MHz": {"r²SCAN": [1948, 1949, 2095], "LAK": [1981, 1983, 2141], "HSE06": [1990, 1991, 2142]}}, {"nucleus": "¹⁷O of atom 85", "neighbours_(and_how_many_O_each_metal_has)": "Ga at 1.90 Å (4 O), Ga at 1.99 Å (4 O), Ga at 2.08 Å (6 O), Ga at 2.09 Å (5 O)", "from_the_defect_Å": 2.26, "in_the_perfect_film": "Ga at 1.93 Å (5 O), Ga at 1.94 Å (5 O), Ga at 1.99 Å (5 O), Ga at 2.10 Å (5 O)", "moved_from_there_Å": 0.27, "spin_in_s,_p_and_d": {"r²SCAN": "0.016 0.091 0.000", "LAK": "0.016 0.097 0.000", "HSE06": "0.017 0.090 0.000"}, "isotropic_coupling_MHz": {"r²SCAN": -146, "LAK": -148, "HSE06": -148}, "principal_values_MHz": {"r²SCAN": [-127, -128, -184], "LAK": [-129, -130, -185], "HSE06": [-129, -129, -187]}}, {"nucleus": "¹⁷O of atom 90", "neighbours_(and_how_many_O_each_metal_has)": "Ga at 1.90 Å (5 O), Ga at 1.91 Å (5 O), Ga at 1.92 Å (4 O), Ga at 2.35 Å (6 O)", "from_the_defect_Å": 2.89, "in_the_perfect_film": "Ga at 1.90 Å (5 O), Ga at 1.94 Å (5 O), Ga at 1.94 Å (5 O), Ga at 2.30 Å (6 O)", "moved_from_there_Å": 0.09, "spin_in_s,_p_and_d": {"r²SCAN": "0.005 0.048 0.000", "LAK": "0.005 0.050 0.000", "HSE06": "0.005 0.047 0.000"}, "isotropic_coupling_MHz": {"r²SCAN": -43.0, "LAK": -44.1, "HSE06": -42.5}, "principal_values_MHz": {"r²SCAN": [-33.1, -33.1, -62.8], "LAK": [-34.2, -34.3, -63.7], "HSE06": [-32.7, -32.8, -62.0]}}, {"nucleus": "⁶⁹Ga of atom 7", "neighbours": "O at 1.85, 1.86, 1.88 and 1.90 Å; nearest metal Ga at 2.85 Å", "from_the_defect_Å": 1.86, "in_the_perfect_film": "O at 1.84, 1.87, 1.89, 1.99 and 1.99 Å; nearest metal Ga at 2.85 Å", "moved_from_there_Å": 0.12, "spin_in_s,_p_and_d": {"r²SCAN": "0.013 0.010 0.007", "LAK": "0.011 0.008 0.007", "HSE06": "0.012 0.011 0.008"}, "isotropic_coupling_MHz": {"r²SCAN": 260, "LAK": 229, "HSE06": 238}, "principal_values_MHz": {"r²SCAN": [249, 250, 281], "LAK": [216, 217, 252], "HSE06": [226, 227, 260]}}, {"nucleus": "⁶⁹Ga of atom 6", "neighbours": "O at 1.89, 1.90, 2.00, 2.01 and 2.06 Å; nearest metal Ga at 2.96 Å", "from_the_defect_Å": 2.02, "in_the_perfect_film": "O at 1.88, 1.92, 1.94, 2.01 and 2.01 Å; nearest metal Ga at 2.96 Å", "moved_from_there_Å": 0.21, "spin_in_s,_p_and_d": {"r²SCAN": "0.007 0.007 0.005", "LAK": "0.005 0.005 0.005", "HSE06": "0.007 0.007 0.005"}, "isotropic_coupling_MHz": {"r²SCAN": 141, "LAK": 108, "HSE06": 124}, "principal_values_MHz": {"r²SCAN": [133, 134, 155], "LAK": [100, 100, 123], "HSE06": [116, 117, 140]}}, {"nucleus": "⁶⁹Ga of atom 42", "neighbours": "O at 1.84, 1.85, 1.86 and 1.88 Å; nearest metal Ga at 3.10 Å", "from_the_defect_Å": 4.0, "in_the_perfect_film": "O at 1.84, 1.85, 1.86 and 1.87 Å; nearest metal Ga at 3.09 Å", "moved_from_there_Å": 0.12, "spin_in_s,_p_and_d": {"r²SCAN": "0.006 0.005 0.000", "LAK": "0.006 0.005 0.000", "HSE06": "0.006 0.005 0.000"}, "isotropic_coupling_MHz": {"r²SCAN": 127, "LAK": 115, "HSE06": 108}, "principal_values_MHz": {"r²SCAN": [124, 124, 134], "LAK": [112, 112, 122], "HSE06": [105, 105, 115]}}], "ESR_pattern's_standard_deviation_mT": {"whole": {"r²SCAN": 81.0, "LAK": 82.2, "HSE06": 82.5}, "without_the_nucleus_that_adds_most": {"r²SCAN": 13.9, "LAK": 12.0, "HSE06": 12.3}}, "run_times": ["r²SCAN single point with spin, and hyperfine couplings, in VASP (179 atoms): 1,993 s on 16 vCPUs (AMD EPYC).", "LAK single point with spin, and hyperfine couplings, in VASP (179 atoms): 1,963 s on 16 vCPUs (AMD EPYC).", "HSE06 single point with spin, and hyperfine couplings, in VASP (179 atoms): 3,461 s on 32 vCPUs (Intel Xeon)."]}